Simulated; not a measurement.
{"formula": "YMg8Ag4", "space_group": "I4/mmm", "property": "optical response and colour of a metal", "method": {"name": "r²SCAN", "program": "dft", "known_error": "In our tests on 21 metals, its reflectance near 633 nm missed the measured one by 4 percentage points in the median, but by 19 to 28 in copper, TiN and AuAl₂, and in an earlier test by 38 in VN."}, "notes": ["The spectrum is that of independent particles, without local fields or spin–orbit coupling. The free electrons' damping isn't calculated, but taken as 0.1 eV. The transitions between bands are smeared by 0.1 eV, and their lifetimes, which would smooth peaks and dips, are left out.", "A reflectance is a flat surface's at normal incidence, and the colour is that of its mirror reflection in daylight. They and ε are means over polarisations. The film is free-standing and has that mean ε, and the sunlight is AM1.5G. The sphere is far smaller than the wavelength, and a value for a range is a mean over photon energy. The dip is the lowest clear local minimum from 390 to 750 nm, and its place is only rough.", "r²SCAN puts the filled d bands of Ag too high, so any transitions from them begin too low, in a true metal by some tenths of an eV.", "The lowest plasmon is taken as the first energy at which ε₁ rises through zero with an ε₂ under 2, or under 5 if that zero is sharp. The strongest peak of energy loss can lie far higher. Over 8 eV ε₁ often grazes zero, so the plasmon can be many eV wide, and another zero could have counted. Its energy hasn't been tested against measurement."], "values": {"unscreened_plasma_energy_of_free_electrons_eV": 4.58, "least_unscreened_plasma_energy_over_polarisations_eV": 4.47, "polarisation_of_plasmon_and_onset": "none, as they are those of the mean ε", "lowest_plasmon_eV": 9.35, "interband_onset_eV": null, "reflectance_percent": {"450 nm": 62, "550 nm": 60, "633 nm": 67, "650 nm": 68}, "permittivity_at_633_nm": {"ε1": -9.7, "ε2": 11}, "dip_in_reflectance": {"wavelength_nm": 520, "reflectance_percent": 58}, "interband_ε2": {"0.5 eV": 145, "0.75 eV": 58, "1 eV": 32, "1.25 eV": 19, "1.5 eV": 12, "2 eV": 11, "3 eV": 9.6, "5 eV": 2.8}, "plasmonic_quality_−ε1/ε2_at_633_nm": 0.88, "colour_CIELAB": {"L*": 83, "a*": 5, "b*": 0, "C*": 5}, "sunlight_absorbed_by_an_opaque_piece_percent": 25, "daylight_through_a_10_nm_film_percent": 33, "width_of_hyperbolic_range_eV": 0.0, "absorption_of_a_small_sphere_in_water_um2_per_um3": {"400 to 700 nm": 20, "700 to 1350 nm": 3.2}, "mean_interband_ε2_from_800_to_2500_nm": 43}, "structure": {"cell": {"a": 9.76, "c": 5.62}, "sites": [["Y", "2a", 0, 0, 0], ["Mg", "8i", 0.343, 0, 0], ["Mg", "8j", 0.2864, 0.5, 0], ["Ag", "8f", 0.25, 0.25, 0.25]], "relaxed_in": "r²SCAN", "starting_structure": "a calculated one from the Alexandria database"}, "ground_state": {"method": "r²SCAN", "program": "dft", "energy_above_hull_meV_per_atom": 11, "magnetic_order": "none"}, "notes_on_the_results": {"notes": ["The free electrons' plasma energy is 4.58 eV (4.5 across c and 4.8 along c). With the transitions between bands, the lowest plasmon lies at 9.35 eV, where the mean ε₁ rises through zero and ε₂, with the free electrons' part, is 0.75.", "Up to 8 eV, the mean ε₂ of the transitions between bands has a local peak of 12 at 2.5 eV. It is already over 1 at 0.3 eV, the lowest energy that is looked at, so no onset is given. A clear window, in which it stays under 1 just above the plasmon, is looked for only where the plasmon lies under 5 eV.", "At 633 nm, depending on the polarisation, it reflects 64% across c and 72% along c, a contrast of 8 points.", "The absorption of a small sphere of it in water has no strong, clear peak between 0.5 and 5 eV, but rises to 193 μm² per μm³ by 5 eV. The sphere's plasmon needs ε₁ near −3.5 and a small ε₂."]}, "run_times": {"this_property": ["r²SCAN single point with independent-particle optics (13 atoms, 256 k-points, 128-point k-mesh for the optics, 169 bands, k·p interpolation between the k-points): 2.0 min on 4 vCPUs (AMD EPYC)."]}}